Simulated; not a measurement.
{"formula": "SrIn3", "space_group": "Cmcm", "property": "Bader charges", "method": {"name": "r²SCAN, with Bader's analysis of the density", "program": "our DFT code", "known_error": "In our tests on over 100 crystals, our DFT code's and VASP's mean charges of an element differed by 0.01 e in the median, and by about 0.3 e at most, in perchlorates, where our DFT code's match a calculation with all the electrons."}, "notes": ["A Bader charge is not an oxidation state: in a salt it's usually smaller, and in an alloy it also counts how the atoms share the space.", "Our own script averages the atoms' charges, and gives any maximum of the density on a bond between two like atoms of a non-metal or metalloid to those atoms.", "Electrons between the atoms, as in an electride, count as an atom's unless the density has a maximum there."], "caution": "The crystal's structure or ground state is in some doubt; see the notes after the results.", "values": {"mean_charges_e": {"Sr": 1.33, "In": -0.44}, "mean_basin_volumes_Å3": {"Sr": 21.4, "In": 31.5}}, "structure": {"cell": {"a": 4.871, "b": 12.247, "c": 7.764}, "sites": [["Sr", "4c", 0, 0.0828, 0.25], ["In", "4c", 0, 0.7942, 0.25], ["In", "8f", 0, 0.3792, 0.0507]], "relaxed_in": "r²SCAN", "starting_structure": "a calculated one from the Alexandria database"}, "ground_state": {"method": "r²SCAN", "program": "our DFT code", "energy_above_hull_meV_per_atom": 47, "magnetic_order": "none"}, "notes_on_the_results": {"notes": ["The remaining notes are on the crystal's structure and ground state.", "Another structure of this formula, one from Alexandria in space group Cmcm too but with its atoms arranged differently, lies 8 meV per atom below the crystal."]}, "run_times": {"this_property": ["Our DFT code, r²SCAN single point with Bader charges (8 atoms, 384 k-points): 43 s on 4 vCPUs (Intel Xeon)."]}}